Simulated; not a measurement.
{"formula": "Sc3Zr2Bi3", "space_group": "P6_3/mcm", "property": "electric field gradients and quadrupole couplings", "method": {"name": "r²SCAN", "program": "dft", "known_error": "In our tests on 74 crystals, 83 quadrupole couplings of various elements lay typically 10% from the measured ones, and within 25% four times in five, though small ones can be far off."}, "notes": ["The gradients are for atoms at rest. Vzz is the tensor's principal value of largest size. A coupling is the size of eQVzz/h, for the isotope's tabulated quadrupole moment Q (Stone, IAEA, INDC(NDS)-0833, 2021, and for Bi arXiv:2503.19488). The gradients are calculated with harder PAW data than usual, which can change the gradients at elements other than Bi by about a tenth.", "Spin–orbit coupling is left out, which can move the gradients at and beside Bi. In our tests it moved some heavy elements' by next to nothing, and Bi's in Bi₂Se₃ by over half."], "caution": "Some of these results are doubtful; see the notes after them.", "structure": {"cell": {"a": 8.695, "c": 5.924}, "sites": [["Sc", "6g", 0.2564, 0, 0.25], ["Zr", "4d", "1/3", "2/3", 0], ["Bi", "6g", 0.6195, 0, 0.25]], "relaxed_in": "r²SCAN", "starting_structure": "a calculated one from the Alexandria database"}, "values": {"sites": {"Sc": {"Vzz_1e21_V_per_m2": -1.94, "asymmetry": 0.22, "isotope": "45Sc", "quadrupole_coupling_size_MHz": 10.3, "highest_NQR_line_MHz": 2.2}, "Zr": {"Vzz_1e21_V_per_m2": -1.45, "asymmetry": 0.0, "isotope": "91Zr", "quadrupole_coupling_size_MHz": 6.17, "highest_NQR_line_MHz": 1.85}, "Bi": {"Vzz_1e21_V_per_m2": 13.4, "asymmetry": 0.7, "Vzz_axis": "along c", "isotope": "209Bi", "quadrupole_coupling_size_MHz": 136, "highest_NQR_line_MHz": 21.8}}}, "ground_state": {"method": "r²SCAN", "program": "dft", "energy_above_hull_meV_per_atom": 36, "magnetic_order": "none"}, "notes_on_the_results": {"notes": ["By Löwdin's projections, Bi's p orbital along the axis of Vzz holds 1.27 electrons, and the two across it 1.30 each on average. These counts move charge from anions to cations, so they compare only between sites with like neighbours, and to about 0.03 electron. In our tests an imbalance of under 0.2 electron followed the gradient poorly.", "At Sc and Zr, a coarser mesh of k-points may change the gradient by up to a quarter, or by 0.04 × 10²¹ V/m² where it is small."]}, "run_times": {"this_property": ["r²SCAN single point with electric field gradients (16 atoms, 704 k-points, 800 eV cutoff): 39 s on 16 vCPUs (AMD EPYC).", "r²SCAN single point with electric field gradients (16 atoms, 324 k-points, 800 eV cutoff): 85 s on 4 vCPUs (AMD EPYC).", "r²SCAN single point (16 atoms, 324 k-points): 59 s on 4 vCPUs (AMD EPYC).", "Together these used 20 vCPU-minutes."]}}